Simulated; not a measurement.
{"fragment": "HI", "formula": "HI", "face": "RhAl(110)", "about": "Part of a network of reactions for the thermal atomic layer deposition of RhAl on itself. The slab was cut from the crystal at rev-vdW-DF2's lattice (a = 2.990 Å), and is 6.4 Å thick, with its lowest 50% of atoms held and Al and Rh outermost. In rev-vdW-DF2 it had the lowest surface energy of 8 endings of 5 low-index faces that aren't polar, each in its smallest cell, at chemical potentials midway between those of the film's equilibria with its two neighbouring solids. In rev-vdW-DF2's tests of this slab with Cl, CO and an adatom, a finer k-mesh than the energies' moved an energy of adsorption by up to 0.04 eV (2.3%), a wider cell (where the site was the same) by 0.009 eV (0.5%), and more held layers by 0.06 eV (3.7%), where the percentages are of those energies' mean size.", "method": "Plane-wave PAW DFT. rev-vdW-DF2 made the structures and vibrations, from starts that learned potentials proposed, and r²SCAN+rVV10, optB88-vdW and RPBE are single points on those structures. optB88-vdW is close kin to rev-vdW-DF2, so their agreement shows little, and RPBE has no dispersion, so it binds large fragments too weakly. A star marks what is adsorbed. Each fragment is alone in its cell on a clean face, where a film that grows is crowded and rough. Energies are electronic, with no zero-point energy unless they say so. The slab is Al32Rh32, with its lowest 32 atoms held, in a cell of 1.01 nm² by 22.5 Å, with a dipole correction. Its k-mesh is 2×2 shifted for structures and 3×3 for energies, which are extrapolated from a Gaussian smearing of 0.2 eV. Each energy had a search for lower electronic states. rev-vdW-DF2's also tested for a magnet, and the other methods have spin only where it found one. Free molecules and solids were relaxed in rev-vdW-DF2 too, in cells and meshes of their own, and each method has one cutoff for them and the slab. Atoms count as bonded within 1.22 times the sum of their covalent radii plus 0.1 Å, and hollows of different stacking aren't told apart. Wavenumbers are with the slab held still, so by the reduced mass the stretch of a bond to one of its atoms is too low, by up to about half where that atom is much the lighter.", "search": "The learned potential PET-MAD relaxed 32 starts, which were made by docking it at random sites. It then tried 16 changes to the lowest. Another learned potential relaxed 48 more starts. DFT relaxed 5 of the proposed structures.", "known_errors": ["Against 9 binding energies of H, O and small molecules on Ru, Rh and Ir, derived from measurements, the mean absolute error was 0.33 eV (29% of the mean size) in rev-vdW-DF2, 0.49 (43%) in r²SCAN+rVV10, 0.33 (29%) in optB88-vdW and 0.29 (25%) in RPBE. In rev-vdW-DF2, all of them were too strong. RPBE's error is mostly that of NH₃ and two alkanes, which it binds too weakly or not at all. In rev-vdW-DF2, 7 differences between them of over 0.2 eV (0.61 on average) were 25% off, and 100% had the right sign. So rev-vdW-DF2 missed our pass mark (0.2 eV and 25%, with differences under 50% off and 85% right in sign). Trends between faces are barely tested. No measured case had a halogen, a precursor or a large ligand, or was on Mo or a compound.", "A random 75 early fragments were searched again, about three times as hard and from another seed. In rev-vdW-DF2 that found a state over 0.1 eV lower (3% of a mean formation energy) in 6 of them, by at most 0.8 eV. The larger ones among them had had about 50 to 65 starts on PET-MAD, where later ones have 112."], "first_starts_that_became_something_else_on_PET-MAD": {"H* + I*": 21}, "adsorption_energy_eV": {"reaction": "HI(g) → HI*", "rev-vdW-DF2": -0.65, "r²SCAN+rVV10": -0.76, "optB88-vdW": -0.64, "RPBE": -0.14, "range": "0.62 eV, 113% of their mean size (0.12 eV without RPBE)", "signs": "agree"}, "desorption": {"about": "Whole, by detailed balance with an ideal gas, assuming that every collision sticks with no barrier, on 15 sites a nm². It may react sooner. The adsorbate's atoms vibrate harmonically on a rigid slab, with imaginary modes and those under 50 cm⁻¹ raised to that, which understates the entropy of what is loosely bound.", "°C": [200, 300, 400], "rev-vdW-DF2_zero_point_change_on_adsorbing_eV": 0.03, "free_energy_of_adsorption_at_10_Pa_eV": {"rev-vdW-DF2": [0.42, 0.63, 0.85], "r²SCAN+rVV10": [0.31, 0.53, 0.74], "optB88-vdW": [0.44, 0.65, 0.86], "RPBE": [0.93, 1.15, 1.36]}, "log10_rate_constant_per_s": {"rev-vdW-DF2": [8.3, 9.4, 10.1], "r²SCAN+rVV10": [7.2, 8.4, 9.3], "optB88-vdW": [8.5, 9.5, 10.2], "RPBE": [13.8, 13.9, 14.0], "range": [6.6, 5.5, 4.7], "range_without_RPBE": [1.3, 1.1, 0.9]}}, "in_rev-vdW-DF2": {"bonded": "I to 1 Rh", "bonds_to_the_slab_Å": {"I1–Rh(s)": [2.72]}, "own_bonds_Å": {"I1–H2": 1.66}, "bader_charge_e": 0.12, "bader_charges_e": {"I1": 0.18, "H2": -0.06}, "work_function_eV": {"clean": 5.05, "with_it": 4.47}, "d_band_centre_of_the_bonded_atoms_when_clean_eV": -1.61, "largest_move_of_a_slab_atom_Å": 0.12, "wavenumbers_cm-1": "21 34 93 152 400 2013", "poses_and_their_eV_above_it_on_the_structures_mesh": [["I to 1 Rh", 0.0], ["I to 1 Rh", 0.04]], "structure_Å": "I1 0.00 0.00 2.64; H2 -0.90 -1.28 3.18; Rh(s) -0.13 -0.18 -0.07"}, "doubts": ["Some of these results are doubtful; see the notes after them."], "notes_on_the_results": {"doubts": ["In DFT 1 of its 5 starts didn't stay whole, and the lowest of those became H* + I*, so this minimum may be a high and short-lived one, whose energy is no guide to how strongly the face binds it."]}, "run_times": ["a search for a fragment's poses with the learned potential PET-MAD (66 atoms): 159 s on 16 vCPUs (Intel Xeon).", "relaxations with a learned potential, and not DFT (66 atoms): 7 s on one shared H100.", "rev-vdW-DF2 relaxation of a slab, 6 runs (64 to 66 atoms): 21 to 122 s each on 16 vCPUs (AMD EPYC, Intel Xeon).", "rev-vdW-DF2 single point on a slab, with a search for lower electronic states, 3 runs (64 to 66 atoms): 12 to 139 s each on 16 vCPUs (AMD EPYC).", "r²SCAN+rVV10 single point on a slab, with a search for lower electronic states, 2 runs (64 to 66 atoms): 55 to 75 s each on 16 vCPUs (AMD EPYC).", "optB88-vdW single point on a slab, with a search for lower electronic states, 2 runs (64 to 66 atoms): 19 to 39 s each on 16 vCPUs (AMD EPYC).", "RPBE single point on a slab, with a search for lower electronic states, 2 runs (64 to 66 atoms): 16 to 27 s each on 16 vCPUs (AMD EPYC).", "rev-vdW-DF2 force constants of an adsorbate by finite differences in the DFT code (66 atoms): 477 s on 16 vCPUs (Intel Xeon)."]}